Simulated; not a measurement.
{"formula": "AgBO2", "space_group": "I-42d", "property": "second-order optical susceptibility", "method": {"name": "r²SCAN perturbation theory to third order, for the electrons at low frequency with the ions held", "program": "The DFT code, with our own scripts for the figures over directions", "known_error": "In our tests on 17 crystals with gaps over 1.5 eV in r²SCAN, a main entry was typically 15% from the one measured with infrared light and at worst 3 times it, in NaNO₂, and small entries were far rougher."}, "notes": ["The response has local fields but no excitons, and keeps r²SCAN's own gap, which is about 1.7 eV on its k-mesh, though a mesh can miss the band edges.", "d is half of χ⁽²⁾, in Voigt's notation with x, y and z along a, b and c. Symmetry, and Kleinman's at low frequency, gives the entries that aren't listed, and all change sign in the inverted crystal.", "A powder's d is Kurtz and Perry's root mean square over orientations, which ignores phase matching. The largest d is a size, without its sign.", "Miller's ratio is the powder's d over the cube of the mean linear susceptibility.", "The remaining notes are on the crystal's structure and ground state.", "r²SCAN puts Cu's and Ag's filled d levels too high, so such a compound's gap is typically 0.8 to 1.5 eV too narrow, and can close."], "caution": "The crystal's structure or ground state is in some doubt; see the notes after the results.", "values": {"powder_d_pm_per_V": 0.89, "largest_d_with_pump_and_harmonic_polarised_alike_pm_per_V": 1.21, "light_polarised_for_that_d": "at θ = 55° from z and φ = 45° from x", "d_pm_per_V": {"d14": -1.05}, "refractive_indices_for_light_polarised": {"across c": 2.077, "along c": 2.075}, "miller_ratio_pm_per_V": 0.025}, "structure": {"cell": {"a": 4.671, "c": 6.761}, "sites": [["Ag", "4a", 0, 0, 0], ["B", "4b", 0, 0, 0.5], ["O", "8d", 0.4108, 0.25, 0.125]], "relaxed_in": "r²SCAN", "starting_structure": "a guess, made by putting other elements into a known structure and scaling its cell"}, "ground_state": {"method": "r²SCAN", "program": "dft", "energy_above_hull_meV_per_atom": 133, "magnetic_order": "none"}, "notes_on_the_results": {"notes": ["The remaining notes are on the crystal's structure and ground state.", "The crystal's relaxation moved far from the starting structure.", "Another structure of this formula, one from the Materials Project in space group Pbcn, lies 133 meV per atom below the crystal."]}, "run_times": {"this_property": ["r²SCAN DFPT Raman tensors and χ⁽²⁾ with their ground state (8 atoms, 5×5×5 k-mesh, further k-points of its own for the field's response): 45 s on 16 vCPUs (AMD EPYC)."]}}